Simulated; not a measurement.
{"formula": "Pu2BrF4", "space_group": "R-3m", "property": "band gap", "method": {"name": "HSE06, without phonons or spin–orbit coupling", "program": "dft", "known_error": "We have no test on such magnets, and in our tests on four magnetic dioxides of actinides HSE06 missed the measured gap by 0.3 eV on average."}, "notes": ["HSE06 with spin–orbit coupling isn't set up here for magnets.", "Spin–orbit coupling, which is left out, splits a partly filled f shell, and may change this gap markedly.", "Coordinates of k are in the reciprocal axes of the conventional cell.", "The remaining notes are on the crystal's structure and ground state.", "A partly filled 5f shell has several states in r²SCAN, and a calculation can end in one that is up to 0.1 eV per atom above the lowest, with another gap and another ranking of the magnetic orders. In our tests, r²SCAN's volumes for metals with moments on plutonium ran from 6% too small to 10% too large.", "The ground state's moments on plutonium are the spins alone, without the orbital moments that spin–orbit coupling brings. The real moments on plutonium, and their order, may be quite different, and in many such metals they vanish.", "DFT can miss strong correlation in the 5f bands of plutonium, so the real states at the Fermi level may be quite different.", "Without a U, r²SCAN can turn an insulating oxide or halide with moments into a metal.", "r²SCAN can give a metal moments that are too large, or that the real one lacks, and can choose the wrong order."], "caution": "The crystal's structure or ground state is in some doubt; see the notes after the results.", "structure": {"cell": {"a": 4.171, "c": 24.104}, "sites": [["Pu", "6c", 0, 0, 0.2372], ["Br", "3a", 0, 0, 0], ["F", "6c", 0, 0, 0.1372], ["F", "6c", 0, 0, 0.4254]], "relaxed_in": "r²SCAN", "starting_structure": "a calculated one from the Alexandria database"}, "values": {"band_gap_eV": 0.15, "gap_type": "direct", "valence_top_at": "zone-boundary point k = (0, 0, 1.5)", "conduction_bottom_at": "zone-boundary point k = (0, 0, 1.5)", "least_direct_gap_eV": 0.15, "band_gap_with_spin_orbit_eV": null}, "ground_state": {"method": "r²SCAN", "program": "dft", "energy_above_hull_meV_per_atom": 0, "band_gap_eV": 0.0, "band_gap_with_spin_orbit_eV": 0.0, "magnetic_order": "ferromagnetic", "kind_of_order_is_decided_in_this_method": false}, "notes_on_the_results": {"notes": ["Both edges belong to the majority spin.", "The remaining notes are on the crystal's structure and ground state.", "The magnetic order is undecided, since the lowest states are too close to rank with confidence.", "A distortion to a lower symmetry strains the crystal by up to 0.9% and shifts atoms by up to 0.05 Å, which is averaged out in the structure that is given."]}, "run_times": {"this_property": ["HSE06 single point with band energies, 3 runs (7 atoms, 144 k-points, spin-polarised): from 2.6 min (bands at 5 k-points) to 7.0 min (bands at 7 k-points) on 16 vCPUs, summing to 15 min.", "PBEsol+U single point, 2 runs (7 atoms, 24 k-points, spin-polarised): 13 to 23 s each on 4 vCPUs (Intel Xeon).", "PBEsol+U search for the lowest filling of the orbitals (7 atoms, 24 k-points, spin-polarised, light settings): 34 s on 4 vCPUs (Intel Xeon).", "Together these used 4.1 vCPU-hours."]}}